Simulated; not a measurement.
{"formula": "K2NaMnF6", "space_group": "I4/mmm", "property": "magnetic ordering temperature, exchange couplings and magnons", "method": {"name": "r²SCAN+U (U = 1.7 eV on Mn) fit to collinear orders' energies, with a classical Monte Carlo", "program": "The DFT code and UppASD 6.0.2", "known_error": "On oxides and fluorides with a U it was mostly too low, and came within a quarter of the measured ordering temperature for 7 of 9 in our first test but only 1 of 11 in a second, where it gave 0.1 to 2 times the measured one, and it was far too high for a ferromagnetic iodide."}, "notes": ["These values belong to the calculated collinear order, which may well not be the real one, and another order would have others.", "The couplings are from the energies of collinear orders, with the relaxed crystal held. 14 runs were made, in cells of up to 40 atoms. The k-meshes have 16 to 36 points.", "The Curie–Weiss temperature is much rougher than an ordering temperature, and can have the wrong sign where couplings compete.", "A coupling's neighbours are the number of such pairs that an atom of its first site has, on average.", "With the same couplings, quantum spins S would have mean-field and Curie–Weiss temperatures (S + 1)/S times as large as these classical ones.", "With a U the couplings and magnons may still be too strong. Classical spins order too low, which can hide that in the temperature.", "The remaining notes are on the crystal's structure and ground state.", "In our tests on five chlorides and bromides, the gap in r²SCAN with a U was up to 1.5 eV too narrow. We have tested no fluoride, whose gap may be several eV too narrow.", "r²SCAN+U can choose the wrong magnetic order, or give one to a crystal that really has none."], "caution": "Some of these results are doubtful; see the notes after them.", "values": {"curie_temperature_K": 0.58, "mean_field_temperature_K": 1.2, "curie_weiss_temperature_K": 1.2, "model_keeps_the_order": true, "magnon_bandwidth_meV": 0.6, "spin_wave_stiffness_meV_Å2": 0.41, "exchange_stiffness_pJ_per_m": 0.0, "mean_spins_with_what_they_induce_μB": {"Mn": 4.0}, "chief_couplings": [{"pair": "Mn–Mn", "distance_Å": 5.76, "neighbours": 4, "J_meV": -0.07}, {"pair": "Mn–Mn", "distance_Å": 5.91, "neighbours": 8, "J_meV": 0.07}, {"pair": "Mn–Mn", "distance_Å": 8.15, "neighbours": 4, "J_meV": 0.0}, {"pair": "Mn–Mn", "distance_Å": 8.58, "neighbours": 2, "J_meV": -0.01}]}, "structure": {"cell": {"a": 5.76, "c": 8.576}, "sites": [["K", "4d", 0, 0.5, 0.25], ["Na", "2a", 0, 0, 0], ["Mn", "2b", 0, 0, 0.5], ["F", "4e", 0, 0, 0.2573], ["F", "8h", 0.2712, 0.2712, 0]], "relaxed_in": "r²SCAN+U (U = 1.7 eV on Mn)", "starting_structure": "a calculated one from the Materials Project"}, "ground_state": {"method": "r²SCAN+U", "program": "dft", "energy_above_hull_meV_per_atom": 0, "magnetic_order": "ferromagnetic", "kind_of_order_is_decided_in_this_method": false}, "notes_on_the_results": {"notes": ["They are fitted to E = −Σ J e·e over pairs of unit vectors, so a positive J favours parallel spins. There are 4 couplings, out to 8.6 Å, which take in those of longer bonds. The fit misses the energies by 0.00 meV per spin, where those energies span 0.60 meV per spin.", "All of one atom's couplings add up to: Mn +0.32 meV.", "In the model this order is stable against every small turn, so no spiral, canting or other order lies lower.", "Couplings that oppose this order cancel 48% of those that favour it. The Monte Carlo's figure is sensitive to errors in that share.", "The magnons are from linear spin-wave theory without anisotropy. Their stiffness is the geometric mean of three principal values that run from 0.17 to 2.5 meV Å².", "The remaining notes are on the crystal's structure and ground state.", "The magnetic order is undecided, since the lowest states are too close to rank with confidence.", "The gap depends on the order: in r²SCAN+U and on the same k-points, another state, with opposed spins and no net moment, has a gap that is 0.17 eV wider."]}, "run_times": {"this_property": ["r²SCAN+U single point, 10 runs (spin-polarised): from 12 s (20 atoms, 36 k-points) to 36 s (40 atoms, 16 k-points) on 4 vCPUs (AMD EPYC), summing to 3.6 min.", "r²SCAN+U single point, 4 runs (40 atoms, 16 k-points, spin-polarised): 11 to 15 s each on 16 vCPUs (AMD EPYC), summing to 53 s.", "UppASD, classical Heisenberg Monte Carlo temperature scan with the model's ground state and spin waves (1 spin and 9 couplings per cell, supercells of some thousands of spins): 22 s on 16 vCPUs (AMD EPYC).", "Together these used 34 vCPU-minutes."]}}